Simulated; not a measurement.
{"step": "SiH2OCH(CH3)2* → SiHOCH(CH3)2* + H*", "face": "C54-TiSi₂(131)", "about": "Part of a network of reactions for the thermal atomic layer deposition of TiSi2 on itself. The slab was cut from the crystal at rev-vdW-DF2's lattice (a = 4.805, b = 8.267, c = 8.541 Å), and is 7.5 Å thick, with its lowest 50% of atoms held and Si and Ti outermost. In rev-vdW-DF2 its surface energy is 10% above that of the lowest face that was tried, (111), at chemical potentials midway between those of the film's equilibria with its two neighbouring solids. In rev-vdW-DF2's tests of this slab with Cl, CO and an adatom, a finer k-mesh than the energies' moved an energy of adsorption by up to 0.01 eV (0.8%), a wider cell (where the site was the same) by 0.008 eV (0.5%), and more held layers by 0.01 eV (0.7%), where the percentages are of those energies' mean size. By rev-vdW-DF2's static energies this ending would take up more Si even at the film's Si-poor limit, so a lone fragment here binds to a face that would probably be partly covered. The film is taken to be this form of the crystal, though it may grow in another, or be amorphous.", "method": "Plane-wave PAW DFT in our DFT code. rev-vdW-DF2 made the structures and vibrations, from starts that learned potentials proposed, and r²SCAN+rVV10, optB88-vdW and RPBE are single points on those structures. optB88-vdW is close kin to rev-vdW-DF2, so their agreement shows little, and RPBE has no dispersion, so it binds large fragments too weakly. A star marks what is adsorbed. Each fragment is alone in its cell on a clean face, where a film that grows is crowded and rough. Energies are electronic, with no zero-point energy unless they say so. The slab is Ti24Si48, with its lowest 36 atoms held, in a cell of 1.11 nm² by 25 Å, with a dipole correction. Its k-mesh is 2×2 shifted for structures and 3×3 shifted for energies, which are extrapolated from a Gaussian smearing of 0.2 eV. Each energy had a search for lower electronic states. rev-vdW-DF2's also tested for a magnet, and the other methods have spin only where it found one. Wavenumbers are with the slab held still, so by the reduced mass the stretch of a bond to one of its atoms is too low, by up to about half where that atom is much the lighter. Reactants and products are each at their lowest found, and apart, from runs that aren't among those timed here. Atoms count as bonded within 1.22 times the sum of their covalent radii plus 0.1 Å, and hollows of different stacking aren't told apart.", "search": "The learned potential PET-MAD began 18 scans and 40 guesses with the bonds half made, and refined the lowest, which it also tried at 24 other places. Another learned potential climbed from 32 copies of the lowest tops. DFT tried 3 of the lowest paths, and a lower one may exist. Moves between sites and conformers are taken to be faster than the step. One calculator jumped between all these structures, which is the likely cause of any warning on its trajectory's energy.", "known_errors": ["Against 15 barriers of small molecules on Ru, Rh, Ir and NiAl, derived from measurements (three are those of functionals that match molecular beams, one of them RPBE), the mean absolute error was 0.41 eV (46% of the mean size) in rev-vdW-DF2, 0.50 (55%) in r²SCAN+rVV10, 0.35 (39%) in optB88-vdW and 0.16 (18%) in RPBE. On average rev-vdW-DF2 put the 7 from the gas 0.56 eV (77%) too low, the 5 splittings on the surface 0.29 eV (31%) too low and the 3 recombinations 0.28 eV (22%) too high. In rev-vdW-DF2, 29 differences between them of over 0.2 eV (0.87 on average) were 58% off, and 86% had the right sign. So rev-vdW-DF2 missed our pass mark (0.2 eV and 25%, with differences under 50% off and 85% right in sign). RPBE met it. Trends between faces are barely tested. No measured case had a halogen, a precursor or a large ligand, or was on Mo or a silicide.", "A random 162 steps were searched again on PET-MAD alone, about three times as hard and from another seed. In rev-vdW-DF2 its top was over 0.1 eV lower (about 14% of a typical barrier) in 24, and that much higher in 11. Only 10 of the lower ones were converged saddles that lead to the products, and those were at most 0.5 eV lower.", "As a test of the program alone, VASP made r²SCAN+rVV10 single points on the same structures for 1099 steps of smaller fragments without spin. Its barriers differed from our DFT code's by a mean 0.004 eV (0.6% of their mean size), and by at most 0.03."], "outcome": "The top is a saddle that was converged on DFT's forces, with a negative curvature along its mode. DFT relaxations from its two sides gave the structures before and after it. Those could stop at 0.05 eV/Å, so either may be a shelf and no true minimum.", "top_above_the_reactants_eV": {"r²SCAN+rVV10": 0.78, "optB88-vdW": 0.74, "RPBE": 0.75}, "reaction_energy_eV": {"rev-vdW-DF2": 0.08, "r²SCAN+rVV10": 0.11, "optB88-vdW": 0.1, "RPBE": 0.11, "range": "0.03 eV, of values near zero (0.03 eV without RPBE)", "signs": "agree"}, "rates": {"about": "By transition-state theory, at kT/h over the highest in free energy of the top and the two sides, with no tunnelling, diffusion or count of equivalent paths. Where two fragments meet, a constant is per site, and is to be multiplied by both coverages. The adsorbate's atoms vibrate harmonically on a rigid slab, with imaginary modes and those under 50 cm⁻¹ raised to that, which understates the entropy of what is loosely bound.", "°C": [200, 300, 400], "forward": {"rev-vdW-DF2_zero_point_change_to_the_top_eV": -0.09, "rev-vdW-DF2_prefactor_over_the_top_at_300_°C_per_s": "1.8e+13", "log10_rate_constant_per_s": {"rev-vdW-DF2": [6.5, 7.8, 8.7], "r²SCAN+rVV10": [5.8, 7.2, 8.2], "optB88-vdW": [6.3, 7.6, 8.5], "RPBE": [6.2, 7.5, 8.4], "range": [0.7, 0.6, 0.5], "range_without_RPBE": [0.7, 0.6, 0.5]}}, "backward": {"rev-vdW-DF2_zero_point_change_to_the_top_eV": -0.05, "rev-vdW-DF2_prefactor_over_the_top_at_300_°C_per_s": "1.2e+13", "log10_rate_constant_per_s": {"rev-vdW-DF2": [6.7, 7.9, 8.7], "r²SCAN+rVV10": [6.3, 7.6, 8.4], "optB88-vdW": [6.7, 7.9, 8.7], "RPBE": [6.7, 7.8, 8.7], "range": [0.4, 0.3, 0.3], "range_without_RPBE": [0.4, 0.3, 0.3]}}}, "in_rev-vdW-DF2": {"apart": {"SiH2OCH(CH3)2*": "O to 1 Ti; Si to 3 Si and 2 Ti; H to 1 Ti", "SiHOCH(CH3)2*": "O to 1 Ti; Si to 3 Si and 2 Ti", "H*": "H to 2 Ti"}, "along_the_path": {"before": {"eV_against_the_top_on_the_structures_mesh": -0.62, "parting_Si12–H14_Å": 1.64, "bonded": "O to 1 Ti; Si to 3 Si and 2 Ti; H to 1 Ti"}, "top": {"eV_against_the_top_on_the_structures_mesh": 0.0, "parting_Si12–H14_Å": 3.06, "bonded": "O to 1 Ti; Si to 3 Si and 2 Ti; H to 1 Ti"}, "after": {"eV_against_the_top_on_the_structures_mesh": -0.19, "parting_Si12–H14_Å": 3.56, "bonded": "O to 1 Ti; Si to 3 Si and 2 Ti; H to 1 Si and 1 Ti"}}, "at_the_top": {"bonds_to_the_slab_Å": {"O11–Ti(s)": [2.02], "Si12–Si(s)": [2.47, 2.48, 2.5], "Si12–Ti(s)": [2.81, 2.94], "H14–Ti(s)": [1.78]}, "own_bonds_Å": {"C1–C5": 1.52, "C5–C7": 1.52, "C5–O11": 1.46, "O11–Si12": 1.83, "Si12–H13": 1.5}, "bader_charge_e": -0.73, "bader_charges_e": {"C1": 0.02, "C5": 0.46, "C7": 0.01, "O11": -1.31, "Si12": 1.11}, "work_function_eV": {"clean": 4.38, "with_it": 4.08}, "d_band_centre_of_the_bonded_atoms_when_clean_eV": 0.95, "largest_move_of_a_slab_atom_Å": 0.14, "wavenumbers_cm-1": "365i 38 53 81 110 130 211 226 233 260 293 312 385 400 412 454 529 819 868 903 908 919 1085 1125 1156 1313 1317 1352 1367 1428 1428 1441 1446 1451 2057 2914 2929 2941 2996 3011 3014 3018", "structure_Å": "C1 0.00 0.00 3.78; H2 -0.06 -0.29 4.84; H3 0.44 -0.84 3.21; H4 0.67 0.87 3.69; C5 -1.39 0.32 3.25; H6 -1.81 1.19 3.79; C7 -2.35 -0.85 3.32; H8 -2.50 -1.15 4.37; H9 -1.94 -1.72 2.77; H10 -3.32 -0.59 2.89; O11 -1.27 0.74 1.85; Si12 -0.71 2.37 1.23; H13 -0.79 3.00 2.59; H14 1.60 4.36 1.37; Ti(s) -1.79 0.07 0.02; Si(s) 0.42 1.21 -0.64; Si(s) -2.49 2.54 -0.51; Si(s) -0.75 4.43 -0.14; Ti(s) 1.79 3.27 -0.03"}}, "run_times": ["a search for a fragment's poses with the learned potential PET-MAD (86 atoms): 1,076 s on 16 vCPUs (Intel Xeon).", "a search for a step's saddles with the learned potential PET-MAD (86 atoms): 1,565 s on 16 vCPUs (AMD EPYC).", "rev-vdW-DF2 search for a saddle and its ends in our DFT code, with the learned potential PET-MAD choosing the steps (86 atoms): 1,244 s on 16 vCPUs (AMD EPYC).", "rev-vdW-DF2 relaxation of a slab in our DFT code (72 atoms): 31 s on 16 vCPUs (AMD EPYC).", "rev-vdW-DF2 single point on a slab in our DFT code, with a search for lower electronic states, 3 runs (72 to 86 atoms): 14 to 344 s each on 16 vCPUs (AMD EPYC).", "r²SCAN+rVV10 single point on a slab in our DFT code, with a search for lower electronic states, 2 runs (72 to 86 atoms): 104 to 174 s each on 16 vCPUs (AMD EPYC).", "optB88-vdW single point on a slab in our DFT code, with a search for lower electronic states, 2 runs (72 to 86 atoms): 31 to 286 s each on 16 vCPUs (AMD EPYC, Intel Xeon).", "RPBE single point on a slab in our DFT code, with a search for lower electronic states, 2 runs (72 to 86 atoms): 33 to 40 s each on 16 vCPUs (AMD EPYC, Intel Xeon).", "searches for saddles and their ends with a learned potential, and not DFT (86 atoms): 21 s on one shared H100.", "rev-vdW-DF2 force constants of an adsorbate by finite differences in our DFT code, 3 runs (86 atoms): 330 to 466 s each on 16 vCPUs (AMD EPYC)."]}